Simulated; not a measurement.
{"formula": "YSc5Rh4", "space_group": "P4/mmm", "property": "orbital make-up of the electronic states", "method": {"name": "r²SCAN, with Löwdin's projections of the states", "program": "our DFT code", "known_error": "In our tests on 61 crystals, our DFT code and VASP agreed within 0.05 eV on a centre and 1 point on a share nine times in ten, but another choice of orbitals often changes a share by 10 to 60% of itself, and typically moves a centre by 0.1 eV, or by 0.3 for an early metal's d and 0.7 for a metal's p."}, "notes": ["Our DFT code projects the states on free atoms' orbitals, made orthogonal by Löwdin's method, and our own script averages over energy, so counts and shares are approximate.", "A shell's centre is the mean energy of the middle 80% of its filled states, over all its element's atoms, and its marks are the means around their 10% and 90% points. Its count includes its share of the bonds, so a formally empty shell has one too.", "Energies are from the Fermi level, and states are counted down to −12 eV, or −17 for Y 4d and Sc 3d. A shell may have gaps between its marks, so its centre is a mean and needn't be a level. Weight in a distant band can pull a mark far out, and the centre too.", "Densities of states are of both spins, and are converged to about 5%, except beside narrow peaks and in dips. Those at the Fermi level are averaged over about 0.1 eV, so beside a steep edge they take in its tail.", "The rest of the states lies in shells that aren't named, such as most elements' outer s, or in no orbital, as between the atoms. Most metals' empty p shells aren't projected on, so their neighbours' counts and shares take in part of that weight.", "The d shells of Y and Sc are wide enough to take in part of the neighbours' states, so their weight in the filled states and at the Fermi level can be too high."], "structure": {"cell": {"a": 3.204, "c": 18.523}, "sites": [["Y", "1a", 0, 0, 0], ["Sc", "1d", 0.5, 0.5, 0.5], ["Sc", "2h", 0.5, 0.5, 0.1514], ["Sc", "2h", 0.5, 0.5, 0.3254], ["Rh", "2g", 0, 0, 0.2357], ["Rh", "2g", 0, 0, 0.4124]], "relaxed_in": "r²SCAN", "starting_structure": "a calculated one from the Alexandria database"}, "values": {"filled_shells": {"Y 4d": {"electrons_per_atom": 2.3, "centre_eV": -0.96, "lower_mark_eV": -2.2, "upper_mark_eV": -0.1}, "Sc 3d": {"electrons_per_atom": 1.7, "centre_eV": -2.41, "lower_mark_eV": -4.1, "upper_mark_eV": -0.5}, "Rh 4d": {"electrons_per_atom": 8.4, "centre_eV": -2.95, "lower_mark_eV": -4.0, "upper_mark_eV": -1.8}}, "states_at_the_fermi_level_per_eV_per_atom": 0.68, "mean_states_per_eV_per_atom_in_ranges_from_the_fermi_level": {"−1.5 to 0 eV": 0.52, "−0.3 to 0 eV": 0.57, "0 to 0.3 eV": 0.67, "0 to 1.5 eV": 0.98}, "shares_at_the_fermi_level_percent": {"Sc 3d": 37, "Y 4d": 24, "Rh 4d": 17, "the rest": 21}, "states_at_the_fermi_level_per_eV_per_atom_of_its_element": {"Y 4d": 1.66, "Sc 3d": 0.51, "Rh 4d": 0.29}}, "ground_state": {"method": "r²SCAN", "program": "our DFT code", "energy_above_hull_meV_per_atom": 43, "magnetic_order": "none"}, "repeats": [{"of": "the analysis of the shells", "report": ["Our own script projected VASP's r²SCAN states of our DFT code's structure on free atoms' orbitals, made orthogonal by Löwdin's method, so counts and shares are approximate.", "Filled states per atom, of the shells that this analysis covers, with their centre, and in brackets their mean energies around the 10% and the 90% mark: Y 4d, 2.3 electrons at −0.95 eV (−2.22 to −0.12); Sc 3d, 1.7 electrons at −2.41 eV (−4.09 to −0.47); Rh 4d, 8.4 electrons at −2.95 eV (−4.05 to −1.80).", "Energies are from the Fermi level, and states are counted down to −12 eV, or −17 for Y 4d and Sc 3d. A shell may have gaps between its marks, and a little weight in a distant band can pull either one far out. The d shells of Y and Sc are wide enough to take in part of their neighbours' states, so their counts can be too high."]}, {"of": "the analysis of the Fermi level", "report": ["Our own script projected VASP's r²SCAN states of our DFT code's structure on free atoms' orbitals, made orthogonal by Löwdin's method, so counts and shares are approximate.", "States at the Fermi level, per eV and per atom of each element: Y 4d 1.619, Sc 3d 0.494 and Rh 4d 0.288. So the states there are 24% Y 4d, 37% Sc 3d, 17% Rh 4d and 22% in other orbitals. The d shells of Y and Sc are wide enough to take in part of their neighbours' states, so their shares can be too high.", "All the states, of both spins, per eV and atom: 0.670 at the Fermi level. Below it they average 0.574 over 0.3 eV and 0.517 over 1.5 eV, and above it 0.667 and 0.980.", "Within 1.5 eV of the Fermi level, and averaged over about 0.1 eV, that density is highest (1.40) at the upper end of that range. It is lowest (0.40) at −0.45 eV."]}], "notes_on_the_results": {"notes": ["Within 1.5 eV of the Fermi level the density of states, per eV and atom and averaged over about 0.1 eV, is highest (1.40) at the upper end of that range. Within 1.5 eV of the Fermi level it is lowest (0.40) at −0.45 eV."]}, "run_times": {"this_property": ["Our DFT code, r²SCAN single point with density of states (10 atoms, 363 k-points, 1,600-point k-mesh for the density of states): 20 s on 16 vCPUs (AMD EPYC)."]}}